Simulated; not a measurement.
{"formula": "La2Au4Al3Ge", "space_group": "P-4m2", "property": "optical response and colour of a metal", "method": {"name": "r²SCAN", "program": "dft", "known_error": "In our tests on 21 metals, its reflectance near 633 nm missed the measured one by 4 percentage points in the median, but by 19 to 28 in copper, TiN and AuAl₂, and in an earlier test by 38 in VN."}, "notes": ["The spectrum is that of independent particles, without local fields or spin–orbit coupling. The free electrons' damping isn't calculated, but taken as 0.1 eV. The transitions between bands are smeared by 0.1 eV, and their lifetimes, which would smooth peaks and dips, are left out.", "A reflectance is a flat surface's at normal incidence, and the colour is that of its mirror reflection in daylight. They and ε are means over polarisations. The film is free-standing and has that mean ε, and the sunlight is AM1.5G. The sphere is far smaller than the wavelength, and a value for a range is a mean over photon energy. The dip is the lowest clear local minimum from 390 to 750 nm, and its place is only rough.", "r²SCAN puts the filled d bands of Au too high, so any transitions from them begin too low, in a true metal by some tenths of an eV. r²SCAN misplaces the f levels of La, so the transitions from or to them are unreliable.", "The lowest plasmon is taken as the first energy at which ε₁ rises through zero with an ε₂ under 2, or under 5 if that zero is sharp. The strongest peak of energy loss can lie far higher. Over 8 eV ε₁ often grazes zero, so the plasmon can be many eV wide, and another zero could have counted. Its energy hasn't been tested against measurement."], "values": {"unscreened_plasma_energy_of_free_electrons_eV": 4.79, "least_unscreened_plasma_energy_over_polarisations_eV": 3.24, "polarisation_of_plasmon_and_onset": "across c", "lowest_plasmon_eV": 12.2, "interband_onset_eV": null, "reflectance_percent": {"450 nm": 52, "550 nm": 57, "633 nm": 55, "650 nm": 53}, "permittivity_at_633_nm": {"ε1": -1.9, "ε2": 21}, "dip_in_reflectance": {"wavelength_nm": 400, "reflectance_percent": 39}, "interband_ε2": {"0.5 eV": 59, "0.75 eV": 31, "1 eV": 27, "1.25 eV": 21, "1.5 eV": 18, "2 eV": 21, "3 eV": 7.9, "5 eV": 7.4}, "plasmonic_quality_−ε1/ε2_at_633_nm": 0.09, "colour_CIELAB": {"L*": 80, "a*": -3, "b*": 6, "C*": 6}, "sunlight_absorbed_by_an_opaque_piece_percent": 39, "daylight_through_a_10_nm_film_percent": 26, "width_of_hyperbolic_range_eV": 0.0, "absorption_of_a_small_sphere_in_water_um2_per_um3": {"400 to 700 nm": 21, "700 to 1350 nm": 6.6}, "mean_interband_ε2_from_800_to_2500_nm": 28}, "structure": {"cell": {"a": 4.477, "c": 10.402}, "sites": [["La", "2g", 0, 0.5, 0.2525], ["Au", "1a", 0, 0, 0], ["Au", "1b", 0.5, 0.5, 0], ["Au", "2g", 0, 0.5, 0.6305], ["Al", "1c", 0.5, 0.5, 0.5], ["Al", "2g", 0, 0.5, 0.874], ["Ge", "1d", 0, 0, 0.5]], "relaxed_in": "r²SCAN", "starting_structure": "a calculated one from the Alexandria database"}, "ground_state": {"method": "r²SCAN", "program": "dft", "energy_above_hull_meV_per_atom": 38, "magnetic_order": "none"}, "notes_on_the_results": {"notes": ["The free electrons' plasma energy is 4.79 eV (5.4 across c and 3.2 along c). The plasmon is given for light polarised across c, where the crystal conducts best. That polarisation's ε₁ first rises through zero at 3.32 eV, but with an ε₂ of 9.0 that is too damped to count as a plasmon. The lowest zero that is sharp, or has little loss, is the plasmon at 12.20 eV.", "Up to 8 eV, the mean ε₂ of the transitions between bands has a local peak of 11 at 3.6 eV. For light polarised across c, the ε₂ of the transitions between bands is already over 1 at 0.3 eV, the lowest energy that is looked at, so no onset is given. A clear window, in which it stays under 1 just above the plasmon, is looked for only where the plasmon lies under 5 eV.", "At 633 nm, by axis, ε is −3.4 + 26i across c and 1.1 + 12i along c. Depending on the polarisation, it reflects 60% across c and 44% along c, a contrast of 16 points.", "Between 0.5 and 5 eV, a small sphere of it in water absorbs with its most prominent peak at 2.92 eV, where its cross-section for each volume is 37 μm² per μm³ and ε is −3.0 + 7.5i for the polarisation that absorbs most. By 5 eV that cross-section has risen further, to 71. The sphere's plasmon needs ε₁ near −3.5 and a small ε₂.", "From 1.87 eV to 3.32 eV, ε₁ is negative for one polarisation and positive for another, and that is the widest of several such stretches. But to count as hyperbolic it has to be larger in size than ε₂ in both, and no such range is 0.05 eV wide. Within that stretch it comes nearest at 2.98 eV, where ε is −2.1 + 7.5i across c and 2.5 + 9.0i along c."]}, "run_times": {"this_property": ["r²SCAN single point with independent-particle optics (10 atoms, 294 k-points, 147-point k-mesh for the optics, 147 bands, k·p interpolation between the k-points): 1.8 min on 4 vCPUs (AMD EPYC)."]}}